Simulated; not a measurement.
{"formula": "Pb2ZrTiO6", "space_group": "R3m", "property": "a dopant's or impurity's charge states, levels and formation energy", "of": {"defect": "Sb on Pb's site", "site": ["Pb", "3a", 0, 0, 0]}, "series": ["Guests on Pb's site in Pb2ZrTiO6 (R3m)", "Sb on Pb's site in different crystals"], "results": {"r²SCAN": {"method": {"name": "r²SCAN supercell at one k-point, searched from several starting structures in PBEsol, corrected for its size, and set against HSE06's band edges, with the energies of the states that are stable or nearly so from a larger supercell of 130 atoms", "program": "VASP 6.6.1 for the supercells and the alignment of the band edges, and our DFT code for the host's permittivities, gap in HSE06 and competing phases, with our own scripts for the search, the relaxations and the size correction", "known_error": "As it's run here, 16 levels of single donors were 0.12 eV from measured ones on average, or 39% of their mean depth. It gave no value for 4 more, which may be the harder ones. The tests of the method as it's run here weren't blind: the calculation, and our rules for which values count, were refined after results on those cases had been seen, though nothing was fitted to them. With earlier builds and no larger supercell, a blind test missed our pass mark on 20 donors, whose depths were 0.15 eV from measured ones on average (75% of the mean depth). Formation energies were checked only for 8 interstitial 3d metals in Si, and were 0.43 eV (16%) from measured ones on average, and mostly too low.", "formation_energies": "They are VASP's, all raised by 0.01 eV, which is our DFT code's difference from it on single points at a charge of +1, each with its own elements. That is because VASP's PAW files here are lighter."}, "values": {"host_band_gap_in_HSE06_eV": 3.88, "stable_charges": [3, 1], "further_charges_may_be_stable": true, "transition_levels": [{"charges": "+3/+1", "above_valence_band_eV": 0.65, "below_conduction_band_eV": 3.23}], "formation_energy_with_fermi_level_at_valence_band_top_eV": {"+3": -2.9, "+2": -1.92, "+1": -1.6}, "formation_energy_with_fermi_level_in_mid_gap_eV": 0.34, "growth_for_these_energies": {"favours_the_defect": "most", "chemical_potentials_from_elements_at_0_K_eV": {"Sb": -0.06, "Pb": -0.06}, "in_equilibrium_with": ["the phases into which the crystal would decompose, in its place", "solid Pb₃Sb₂ from Alexandria", "solid PbO from the Materials Project", "solid Pb₄Zr₂Sb₂O₁₃ from the Materials Project", "solid ZrO₂ from the Materials Project"]}, "capture_of_a_carrier": {"charge_before": 3, "captures": "electron", "zero_phonon_line_eV": 2.89, "relaxation_energy_eV": 1.8, "mean_phonon_energy_meV": 46, "huang_rhys_factor": null, "classical_barrier_to_nonradiative_capture_eV": 0.17, "emission_peak_if_radiative_eV": 1.1, "emission_width_at_300_K_eV": 0.8}}, "bader_charges": {"method": "Bader's partition of r²SCAN's density in our DFT code, on VASP's structures and spins, in units of e. They are usually much smaller than formal charges.", "by_the_cell's_charge": {"+3": {"guest": 2.85, "atom_that_it_replaces": 1.39, "nearest_neighbours": [{"element": "O", "count": 6, "mean_charge": -1.27, "in_the_perfect_crystal": -1.3}]}, "+1": {"guest": 1.95, "atom_that_it_replaces": 1.39, "nearest_neighbours": [{"element": "O", "count": 3, "mean_charge": -1.33, "in_the_perfect_crystal": -1.31}]}, "−1": {"guest": 0.89, "atom_that_it_replaces": 1.39, "nearest_neighbours": [{"element": "O", "count": 2, "mean_charge": -1.34, "in_the_perfect_crystal": -1.31}]}}}, "second_code": {"method": "Our DFT code repeated the stable states in r²SCAN as single points on VASP's structures and spins, with its own PAW files and its own energies of the elements. It then searched each for a lower electronic state, with the spin free and the atoms held. The structures, the band edges, any change in a larger supercell and any hydrogen-like estimate are taken from the first calculation, so those aren't checked.", "levels_above_valence_band": {"(+3/+1)": {"VASP_eV": 0.65, "dft_eV": 0.64, "difference_as_percent_of_the_gap": -0.4}}, "formation_energy_from_the_elements_in_mid_gap": {"VASP_eV": 0.33, "dft_eV": 0.34, "difference_as_percent": 4.3}, "search_by_charge": {"+3": "It found no state more than 0.05 eV lower.", "+1": "It found no state more than 0.05 eV lower.", "−1": "It found no state more than 0.05 eV lower."}}}, "HSE06": {"method": {"name": "HSE06 supercell at one k-point, with the atoms relaxed from where r²SCAN left them after a search in PBEsol, and also from where the other hybrid did, and corrected for its size, with r²SCAN's changes of energy in a larger supercell of 130 atoms", "program": "Our DFT code, after the semilocal runs in VASP 6.6.1, with our own scripts for the search, the relaxations and the size correction", "known_error": "As it's run here, 19 levels of single donors were 0.10 eV from measured ones on average, or 32% of their mean depth. It gave no value for 1 more, which may be the harder ones. The tests of the method as it's run here weren't blind: the calculation, and our rules for which values count, were refined after results on those cases had been seen, though nothing was fitted to them. With an earlier build of VASP, no larger supercell and the atoms held, a blind test missed our pass mark on 20 donors, whose depths were 0.13 eV from measured ones on average (59% of the mean depth)."}, "values": {"host_band_gap_eV": 3.92, "stable_charges": null, "transition_levels": [{"charges": "+3/+1", "above_valence_band_eV": 0.69, "below_conduction_band_eV": 3.23}, {"charges": "+1/0", "above_valence_band_eV": 3.32, "below_conduction_band_eV": 0.6}, {"charges": "0/-1", "above_valence_band_eV": null, "below_conduction_band_eV": null}], "capture_of_a_carrier": {"charge_before": 0, "captures": "hole", "zero_phonon_line_eV": 3.32, "relaxation_energy_eV": 1.19, "mean_phonon_energy_meV": 73, "huang_rhys_factor": null, "classical_barrier_to_nonradiative_capture_eV": 0.96, "emission_peak_if_radiative_eV": 2.14, "emission_width_at_300_K_eV": 0.73}}}, "DD-RSH-CAM": {"method": {"name": "DD-RSH-CAM supercell at one k-point, with the atoms relaxed from where r²SCAN left them after a search in PBEsol, and also from where the other hybrid did, and corrected for its size, with r²SCAN's changes of energy in a larger supercell of 130 atoms", "program": "Our DFT code, after the semilocal runs in VASP 6.6.1, with our own scripts for the search, the relaxations and the size correction", "known_error": "As it's run here, 20 levels of single donors were 0.15 eV from measured ones on average, or 50% of their mean depth, and mostly too deep. The tests of the method as it's run here weren't blind: the calculation, and our rules for which values count, were refined after results on those cases had been seen, though nothing was fitted to them. With an earlier build of VASP, no larger supercell and the atoms held, a blind test missed our pass mark on 17 donors, whose depths were 0.19 eV from measured ones on average (79% of the mean depth)."}, "values": {"host_band_gap_eV": 4.42, "stable_charges": null, "transition_levels": [{"charges": "+3/+1", "above_valence_band_eV": 0.92, "below_conduction_band_eV": 3.5}, {"charges": "+1/0", "above_valence_band_eV": 3.34, "below_conduction_band_eV": 1.08}, {"charges": "0/-1", "above_valence_band_eV": null, "below_conduction_band_eV": null}], "capture_of_a_carrier": {"charge_before": 0, "captures": "hole", "zero_phonon_line_eV": 3.34, "relaxation_energy_eV": 1.23, "mean_phonon_energy_meV": 72, "huang_rhys_factor": null, "classical_barrier_to_nonradiative_capture_eV": 0.91, "emission_peak_if_radiative_eV": 2.11, "emission_width_at_300_K_eV": 0.75}}}}, "agreement": "This defect has no settled list of stable charges in HSE06 or DD-RSH-CAM, so the functionals aren't compared on those, or on whether it has donor or acceptor levels. Of the levels that can be compared, (+1/0) differs most: HSE06 and DD-RSH-CAM put it 85% and 76% of the way up their gaps, and differ by 9% of the gap. Levels that aren't settled in HSE06 and DD-RSH-CAM are left out of this comparison, and may differ more. These results aren't independent: the hybrids start from r²SCAN's structures and spins, or from each other's, and try no other charge, and r²SCAN takes HSE06's band edges.", "formation_energy_from_the_elements_in_mid_gap": {"about": "The guest comes from its element at 0 K, and any atom that it replaces returns to its own, so no compound limits their chemical potentials. The Fermi level is in the middle of HSE06's gap, and each method has its own lowest charge there. The elements have r²SCAN's structures and magnetic orders in each method, but for weak moments and moves worth under 0.05 eV, and any change that r²SCAN found in a larger supercell is added in each. Unless it's noted otherwise, the r²SCAN and rev-vdW-DF2 values are VASP's, shifted by our DFT code's difference from it on single points in r²SCAN. The HSE06 value comes from the same code and supercells as its levels, with no dispersion forces. The rev-vdW-DF2 value comes from single points in VASP on r²SCAN's structures and spins, at each charge within 0.5 eV of the lowest in r²SCAN. HSE06's and rev-vdW-DF2's formation energies haven't been checked against measurements.", "r²SCAN": {"program": "VASP, shifted towards our DFT code", "charge": 1, "energy_eV": 0.34}, "HSE06": {"program": "our DFT code", "charge": 1, "energy_eV": 0.07, "by_charge_with_fermi_level_at_valence_band_top_eV": {"+3": -3.26, "+1": -1.89, "0": 1.44}}, "rev-vdW-DF2": {"program": "VASP, shifted towards our DFT code", "charge": 1, "energy_eV": 0.37}, "agreement": {"on_the_sign": "too near zero to tell", "spread_eV": 0.3, "spread_as_percent_of_the_mean_size": 115}}, "explaining_quantities": {"about": "These are for the first supercell, and the charges that came out stable, except those whose energy is only an estimate. Each functional relaxes from the last one's structure, and stops once it's predicted to gain under 8 meV more (16 in r²SCAN, after its first step), so distances may be a few hundredths of an Å off its own minimum, or still the last one's. One k-point can split bonds that should be equal, by as much as 6% for a soft centre in a narrow gap, and so a splitting of that size doesn't show a real distortion. A guest's move off its site may be false too. Orbitals are Kohn–Sham ones at the supercell's one k-point, which misses the band edges, and count from that functional's own valence-band top with no correction for the cell's charge, so they aren't transition levels. The nearest atoms needn't all be bonded.", "host_band_edges_on_r²SCAN's_structure_with_the_mean_potentials_aligned": {"r²SCAN": {"valence_band_top_eV": 0.0, "conduction_band_bottom_eV": 2.99}, "HSE06": {"valence_band_top_eV": -0.43, "conduction_band_bottom_eV": 3.45}}, "host_static_permittivity_in_r²SCAN_principal_values": [30.0, 177.4, 177.4], "r²SCAN": {"moments_and_shares": "within VASP's atomic spheres", "nearest_atoms_of_the_replaced_atom_Å": {"O": [2.47, 2.47, 2.47, 2.91, 2.91, 2.91, 2.92, 2.92, 2.93]}, "by_charge": {"+3": {"nearest_atoms_Å": {"O": [1.97, 2.03, 2.05, 2.05, 2.1, 2.21], "Zr": [3.06, 3.42], "Ti": [3.06]}, "guest_off_its_site_Å": 0.75, "largest_move_of_a_host_atom_Å": 0.85, "the_cell's_moment_μB": 0, "highest_filled_orbital": {"eV": -0.24, "percent_on_the_guest": 0}, "lowest_empty_orbital": {"eV": 1.8, "percent_on_the_guest": 31}}, "+1": {"nearest_atoms_Å": {"O": [2.02, 2.03, 2.04, 2.99, 3.0, 3.02, 3.05, 3.07], "Ti": [3.0]}, "guest_off_its_site_Å": 0.39, "largest_move_of_a_host_atom_Å": 0.16, "the_cell's_moment_μB": 0, "highest_filled_orbital": {"eV": -0.29, "percent_on_the_guest": 0}, "lowest_empty_orbital": {"eV": 3.07, "percent_on_the_guest": 0}}, "-1": {"is_settled": false, "nearest_atoms_Å": {"O": [2.11, 2.12, 2.84, 2.93, 3.04, 3.15, 3.16], "Zr": [3.06], "Ti": [3.16]}, "guest_off_its_site_Å": 0.28, "largest_move_of_a_host_atom_Å": 0.71, "the_cell's_moment_μB": 0, "highest_filled_orbital": {"eV": 2.17, "percent_on_the_guest": 41}, "lowest_empty_orbital": {"eV": 3.04, "percent_on_the_guest": 0}}}}, "HSE06": {"moments_and_shares": "Hirshfeld's and Voronoi's, in our DFT code", "nearest_atoms_of_the_replaced_atom_Å": {"O": [2.42, 2.43, 2.43, 2.92, 2.92, 2.92, 2.93, 2.93, 2.93]}, "by_charge": {"+3": {"is_settled": false, "nearest_atoms_Å": {"O": [1.94, 1.95, 1.97, 1.97, 2.04, 3.0], "Ti": [2.99], "Zr": [3.14, 3.36]}, "guest_off_its_site_Å": 0.64, "largest_move_of_a_host_atom_Å": 0.94, "the_cell's_moment_μB": 0, "highest_filled_orbital": {"eV": -0.25, "percent_on_the_guest": 0}, "lowest_empty_orbital": {"eV": 2.9, "percent_on_the_guest": 32}}, "+1": {"is_settled": false, "nearest_atoms_Å": {"O": [2.01, 2.02, 2.03, 3.01, 3.02, 3.04, 3.06, 3.07], "Ti": [2.98]}, "guest_off_its_site_Å": 0.39, "largest_move_of_a_host_atom_Å": 0.15, "the_cell's_moment_μB": 0, "highest_filled_orbital": {"eV": -0.3, "percent_on_the_guest": 0}, "lowest_empty_orbital": {"eV": 4.05, "percent_on_the_guest": 0}}, "0": {"is_settled": false, "nearest_atoms_Å": {"O": [2.01, 2.02, 2.02, 2.99, 3.0, 3.02, 3.06, 3.08], "Ti": [2.94]}, "guest_off_its_site_Å": 0.36, "largest_move_of_a_host_atom_Å": 0.21, "the_cell's_moment_μB": 1, "moment_on_the_guest_μB": 0.01, "highest_filled_orbital": {"eV": 2.19, "percent_on_the_guest": 1}, "lowest_empty_orbital": {"eV": 4.1, "percent_on_the_guest": 0}}, "-1": {"is_settled": false, "nearest_atoms_Å": {"O": [2.1, 2.11, 2.9, 2.91, 3.03, 3.13, 3.16], "Zr": [3.0], "Ti": [3.15]}, "guest_off_its_site_Å": 0.26, "largest_move_of_a_host_atom_Å": 0.73, "the_cell's_moment_μB": 0, "highest_filled_orbital": {"eV": 2.32, "percent_on_the_guest": 46}, "lowest_empty_orbital": {"eV": 4.01, "percent_on_the_guest": 0}}}}, "DD-RSH-CAM": {"moments_and_shares": "Hirshfeld's and Voronoi's, in our DFT code", "nearest_atoms_of_the_replaced_atom_Å": {"O": [2.4, 2.41, 2.41, 2.93, 2.93, 2.93, 2.94, 2.94, 2.94]}, "by_charge": {"+3": {"is_settled": false, "nearest_atoms_Å": {"O": [1.93, 1.94, 1.96, 1.96, 2.03, 3.0], "Ti": [2.99], "Zr": [3.14, 3.36]}, "guest_off_its_site_Å": 0.64, "largest_move_of_a_host_atom_Å": 0.95, "the_cell's_moment_μB": 0, "highest_filled_orbital": {"eV": -0.26, "percent_on_the_guest": 0}, "lowest_empty_orbital": {"eV": 3.48, "percent_on_the_guest": 32}}, "+1": {"is_settled": false, "nearest_atoms_Å": {"O": [1.99, 1.99, 2.0, 3.03, 3.03, 3.05, 3.07, 3.07], "Ti": [2.98]}, "guest_off_its_site_Å": 0.38, "largest_move_of_a_host_atom_Å": 0.16, "the_cell's_moment_μB": 0, "highest_filled_orbital": {"eV": -0.28, "percent_on_the_guest": 0}, "lowest_empty_orbital": {"eV": 4.7, "percent_on_the_guest": 0}}, "0": {"is_settled": false, "nearest_atoms_Å": {"O": [1.99, 2.0, 2.0, 3.0, 3.01, 3.03, 3.07, 3.08], "Ti": [2.93]}, "guest_off_its_site_Å": 0.35, "largest_move_of_a_host_atom_Å": 0.21, "the_cell's_moment_μB": 1, "moment_on_the_guest_μB": 0.01, "highest_filled_orbital": {"eV": 1.5, "percent_on_the_guest": 1}, "lowest_empty_orbital": {"eV": 4.76, "percent_on_the_guest": 0}}, "-1": {"is_settled": false, "nearest_atoms_Å": {"O": [2.08, 2.09, 2.9, 2.92, 3.03, 3.14, 3.15], "Zr": [3.0], "Ti": [3.16]}, "guest_off_its_site_Å": 0.25, "largest_move_of_a_host_atom_Å": 0.72, "the_cell's_moment_μB": 0, "highest_filled_orbital": {"eV": 2.48, "percent_on_the_guest": 46}, "lowest_empty_orbital": {"eV": 4.67, "percent_on_the_guest": 0}}}}}, "structure": {"host": {"relaxed_in": "r²SCAN", "relaxed_by": "our DFT code", "cell": {"a": 5.734, "c": 14.243}, "sites": [["Pb", "3a", 0, 0, 0], ["Pb", "3a", 0, 0, 0.4975], ["Zr", "3a", 0, 0, 0.7297], ["Ti", "3a", 0, 0, 0.2297], ["O", "9b", 0.1667, 0.8333, 0.2936], ["O", "9b", 0.1768, 0.8232, 0.7988]], "starting_structure": "a calculated one from the Materials Project"}, "defect_in_r²SCAN": {"supercell_vectors_Å": [[5.734, -6.621, -4.748], [-2.867, 8.276, -4.748], [5.734, 6.621, 4.748]], "the_16_nearest_atoms_from_the_guest_by_charge_Å": {"+3": [["O", -1.02, 0.51, 1.6], ["O", 1.37, 1.16, -0.94], ["O", 0.11, -1.78, 1.01], ["O", -1.8, -0.63, -0.75], ["O", 1.51, 0.22, 1.44], ["O", -1.04, 1.8, -0.75], ["Zr", -2.77, 1.18, 0.51], ["Ti", 0.35, -0.54, 3.0], ["Zr", 3.2, 1.08, 0.51], ["Ti", 0.24, 2.81, -1.94], ["Pb", 0.26, 2.88, 1.94], ["O", 0.04, 1.23, -3.36], ["O", 3.43, -0.65, -0.83], ["O", -1.16, -3.35, -1.02], ["O", 1.76, -3.11, -0.95], ["O", -1.08, -1.64, -3.25]], "+1": [["O", 1.28, 0.73, 1.39], ["O", -1.29, 0.71, 1.39], ["O", 0.01, -1.5, 1.38], ["O", 1.43, 2.45, -0.93], ["O", -1.44, 2.46, -0.92], ["Ti", -0.01, -0.04, 3.0], ["O", 2.87, -0.02, -0.94], ["O", -2.9, -0.02, -0.94], ["O", -1.45, -2.54, -0.93], ["O", 1.45, -2.54, -0.93], ["Zr", -2.93, 1.65, 0.48], ["Zr", 2.93, 1.66, 0.49], ["Zr", 0.0, -3.39, 0.48], ["O", -0.02, 1.75, -3.25], ["O", 1.51, -0.93, -3.24], ["O", -1.54, -0.92, -3.23]], "-1, not settled": [["O", -1.2, 0.84, 1.52], ["O", 0.13, -1.38, 1.6], ["O", 1.46, -2.34, -0.68], ["O", 1.52, 0.97, 2.31], ["O", -1.47, 2.53, -0.81], ["Zr", 2.56, 1.54, 0.64], ["O", 1.43, 2.7, -0.79], ["O", -3.06, -0.02, -0.76], ["Ti", 0.0, 0.09, 3.16], ["O", 3.09, 0.07, -0.84], ["O", -1.62, -2.66, -0.83], ["Zr", -0.08, -3.2, 0.55], ["Zr", -2.93, 1.7, 0.62], ["O", 1.57, -0.76, -3.08], ["O", -1.57, -0.89, -3.07], ["O", -0.04, 1.86, -3.12]]}}}, "notes": {"on all the methods": ["Charges from +3 to −1 were calculated, in a supercell of 60 atoms whose images lie 10.0 Å apart. There, at one mean-value k-point, away from Γ, VASP relaxed 118 defect structures with PBEsol, and then, with r²SCAN, the best at each charge that the defect held. A relaxation stops, often at its first step in the second functional, once it is predicted to gain under 4 meV more in the first or 8 meV in the second (16 after its first step), and that gain is counted. One that runs out of steps may have up to 50 meV left. The size correction (after Kumagai and Oba) uses a static permittivity of 30 to 177 by axis. Of the structures in PBEsol, 60 began from random distortions on the reported site, at charges of +3, +2, +1, 0 and −1, and 30 of these came to no usable end. Where PBEsol left other forms near the best there, the lowest few were relaxed in r²SCAN too. Last, six in PBEsol began from the best structure of a nearby charge. That stage, with its finds carried to nearby charges, lowered the first supercell's own state by 0.16 eV at +3 and 0.19 eV at +2. Since the first supercell's size can decide between close structures, four more of them, at charges of +3 and −1, were relaxed in r²SCAN in a larger one too. So were two that came of relaxing a winner's structure at a nearby charge in the first supercell, at charges of +2 and +1. For the charge +3 such a structure lies 0.23 eV (6% of HSE06's gap) below the earlier choice there, and 0.16 eV above it in the first supercell. It takes that one's place in both cells. A structure that was replaced didn't go on to the hybrids, in which it could be the lower. Each of two sites of Pb had its own search through the charges. The numbers here are for the site Pb1, on which the defect costs least in r²SCAN, to within 0.05 eV, at a charge of −1.", "The levels on the other site are only for information, and are from r²SCAN's energies in the first supercell, counted from HSE06's valence-band top. On Pb2 it costs 0.04 eV more in mid-gap, and has (+3/+1) at 0.58 eV; (+1/0) at 3.36 eV; (0/−1) at 3.46 eV.", "Only the nearest neighbours are listed, so longer bonds may be left out.", "An element's sites are numbered in the order in which the structure lists them.", "Every value leaves out spin–orbit coupling, which in r²SCAN narrows the host's gap by 0.03 eV (1%).", "The host was relaxed with its symmetry kept. On a coarser k-mesh that both codes took, VASP's gap with the supercell's PAW files differs from our DFT code's in HSE06 by −0.056 eV (−1.4%), and in DD-RSH-CAM by +0.013 eV (+0.3%). The conduction-band bottom is set by our DFT code's gap, so depths below it from VASP's cells would change by as much against VASP's own.", "DD-RSH-CAM's share of exact exchange comes from the electronic permittivity in r²SCAN, and wasn't made self-consistent. Fitted to the screening in the random-phase approximation on r²SCAN's bands, its inverse range is 1.40 Å⁻¹.", "The search can still miss a lower structure. In 91 settled defects of a random sample, twelve further random starting structures at each charge that they held lowered the least energy at some Fermi level by over 0.1 eV in 11, in r²SCAN's first supercell. The median of those falls was 0.4 eV (17% of the gap), and the largest 1.9 eV. Counting unstable charges too, 27 of 424 states fell by over 0.1 eV. This record's values include no such further random structures.", "At a charge of +3 and +2, the stage with random starts replaced the search's earlier state, for a gain of under 0.5 eV. That earlier state may not have gone on to any larger supercell or hybrid, where it could be the lower. ", "To scale any error here, 0.1 eV is 2.6% of this crystal's gap in HSE06. The tests and other runs of ours that the methods' notes cite mostly used earlier builds of the programs."], "on r²SCAN": ["Aligned by the mean electrostatic potential, HSE06's valence-band top lies 0.43 eV below r²SCAN's, and its conduction-band bottom 0.46 eV above r²SCAN's, whose gap is 2.99 eV with the supercell's settings. Unless it is said below, a deep level stays put while those edges move, so its depth changes by that edge's shift.", "With r²SCAN, VASP also relaxed the states that are stable or nearly so in a larger supercell, of 130 atoms whose images lie 12.8 Å apart, and corrected them likewise. That changed their energies by −0.27 eV at +3, +0.01 eV at +2, −0.02 eV at +1, +0.01 eV at 0, −0.02 eV at 0 with the electron trapped and +0.05 eV at −1. The results include those changes, while the structures are the first cell's. Any other charge takes the change of the nearest one that was repeated without a trapped carrier, or of that one's earlier structure where the larger cell chose another. Counting from the valence-band top, and with the structures that the larger cell chose, the first cell alone gave (+3/+1) at 0.53 eV; (+1/−1) at 3.37 eV. Not all of that is settled. A still larger cell might move (+3/+1) by up to as much again, either way.", "The level (+3/+1) takes more than one electron at once (negative U), and there the charge +2 lies 0.33 eV higher.", "At a charge of +1, it has 9 O at 2.02 to 3.07 Å, where Pb had 9 O at 2.44 to 2.92 Å, and lies 0.4 Å off the site. At a charge of −1, it has 4 O at 2.11 to 3.04 Å, where Pb had 9 O at 2.44 to 2.92 Å (of which 5 O are now 2.93 to 3.23 Å away), and lies 0.3 Å off the site, and one O atom has moved 0.7 Å away from the defect's site. At a charge of +3, it has 6 O at 1.97 to 2.21 Å, where Pb had 9 O at 2.44 to 2.92 Å (of which 3 O are now 3.59 to 3.70 Å away), and lies 0.8 Å off the site, and 3 O atoms have moved 0.6 to 0.9 Å towards the defect's site.", "These energies put the crystal 31 meV per atom above its competing phases of other formulas, so it is taken as level with them, which narrows the chemical potentials' range or fixes them.", "At a charge of +3 the defect can capture an electron from the conduction-band bottom, which frees 2.89 eV. The atoms then move, by 10.3 amu^½ Å in mass-weighted distance, and give 1.80 eV to phonons, so the emission peaks at 1.10 eV. That relaxation includes its change of −0.10 eV from the first supercell to the larger one in r²SCAN, since that cell changed the two charges' energies unequally. Of the first supercell's 1.90 eV, 0.27 eV is the correction for the cell's size, mostly for the ions' polarisation beyond it. The motion and its forces are only those within the cell. By the forces that set off that motion, the phonons' mean energy is 46 meV. That makes the band 0.67 eV wide at half its height in the cold, and 0.80 eV at 300 K. The two states' parabolas cross 0.17 eV up, which is the classical barrier to capture without light. Any error in HSE06's gap passes into these energies. This capture is at the level (+3/+2), 0.99 eV above the valence-band top and 2.89 eV below the conduction-band bottom. That isn't among the levels above, since the state at a charge of +2 misses being stable by 0.33 eV where it comes nearest. In that state, with one unpaired electron and 86% of the atoms' spin on one Sb and four O, it has 5 O at 2.00 to 2.13 Å, where Pb had 9 O at 2.44 to 2.92 Å (of which 4 O are now 3.21 to 3.54 Å away), and lies 0.6 Å off the site. Stiff modes rule the phonons' mean energy, and far softer ones the atoms' motion, so that Huang–Rhys factor can't be trusted. The electron is taken from its band's edge, though by this method it first traps itself in this crystal, by 0.39 eV, which would lower the zero-phonon line by as much. In our tests of an earlier version of this method in GaN, emission peaks were 0.15 to 0.9 eV too low, or 4 to 26% of its gap.", "At a charge of −1, but for the move of the conduction-band bottom to HSE06's, electrons are bound hardly more deeply than in the perfect crystal, if at all, and may lie on the host. So that charge isn't counted. Whether a charge more negative than +1 is stable isn't known, since that turns on an energy that this method can't give.", "These numbers aren't settled, and are only for information. With the Fermi level at the valence-band top, the formation energy came out at 1.82 eV at a charge of 0 and 5.22 eV at −1. Counted from the valence-band top, the runs put the level (+1/−1) at 3.41 eV.", "O₂ is taken as no richer than at 1000 K and 1 bar, and all else is at 0 K. With the Fermi level less than 1.60 eV above the valence-band top its energy is below zero, so it would form until it had pushed the Fermi level back.", "In such a compound of Pb and Ti, HSE06's gap may be too wide as well as too narrow, and the levels' depths err with it. The edges' error also passes into the formation energies of charged states, and of those with a shallow or localised carrier.", "The chemical potentials rest on energies at 0 K in r²SCAN, by our DFT code, of the elements, the host and any competing phases, each relaxed within its symmetry and searched for lower magnetic states in small cells. Those phases were picked from lists of known and predicted crystals by earlier calculations and learned potentials' estimates, so one may have been missed. Unmeasured cells that seem to be only the host with a little of the guest weren't counted.", "The potentials depend on a compound of which our lists have no measured structure. If it isn't really so stable, the defect would usually cost less."], "on HSE06": ["Our DFT code then relaxed the perfect cell and seven of the defect's structures in HSE06, on the same lattice. The perfect cell's atoms moved by up to 0.04 Å, which gained 0.07 eV, and the defect's structures were given the same moves beforehand. The valence-band top and the gap of 3.92 eV are HSE06's by our DFT code for the crystal's own cell, whose atoms were relaxed likewise, but on a k-mesh and with its symmetry kept. That widened the gap by 0.04 eV.", "The study in r²SCAN has these doubts. At a charge of −1, but for the move of the conduction-band bottom to HSE06's, electrons are bound hardly more deeply than in the perfect crystal, if at all, and may lie on the host. So that charge isn't counted. Whether a charge more negative than +1 is stable isn't known, since that turns on an energy that this method can't give. The hybrid started only from its structures and what those became in the other hybrid, so a level beside a charge of −1 isn't settled here either.", "At each structure's end our DFT code searched for a lower electronic state, with the net spin free. The atoms were held in that search, so it can miss a state that is lower only once they have moved. For the states that count it found none more than 0.03 eV lower.", "At a charge of +3 the defect was also relaxed from the structure and spin that it has in DD-RSH-CAM, which gave the state that counts, whose gain on relaxing is from there.", "With r²SCAN, VASP also relaxed the states that are stable or nearly so in a larger supercell, of 130 atoms whose images lie 12.8 Å apart, and corrected them likewise. That changed their energies by −0.27 eV at +3, +0.01 eV at +2, −0.02 eV at +1, −0.02 eV at 0 and +0.05 eV at −1. HSE06 wasn't run in that cell, and its energies at those charges are given the same changes. A still larger cell might move a level by up to as much again, either way. Any other charge takes the change of the nearest one that was repeated without a trapped carrier, or of that one's earlier structure where the larger cell chose another. Where its own electron is spread and not trapped, that state takes the change of the one without it.", "As the Fermi level rises through the gap, the defect's charge seems to go from +3 to +1, then 0, then −1. (+3/+1) lies 0.69 eV above the valence-band top and 3.23 eV below the conduction-band bottom. It takes more than one electron at once (negative U), and there the charge +2 lies 0.54 eV higher. (+1/0) lies 3.32 eV above the valence-band top and 0.60 eV below the conduction-band bottom. (0/−1) isn't settled, and came out 3.72 eV above the valence-band top and 0.20 eV below the conduction-band bottom.", "Counting from the valence-band top, the study from r²SCAN's energies, in HSE06's gap of 3.88 eV on r²SCAN's structure, has (+3/+1) at 0.65 eV; (+1/−1) at 3.41 eV. Not all of that study's levels are settled.", "At a charge of +1, it has 3 O at 2.02 Å, where Pb had 3 O at 2.40 Å, and lies 0.4 Å off the site. At a charge of 0, with one unpaired electron and 84% of the atoms' spin on one Ti, it has 3 O at 2.02 Å, where Pb had 3 O at 2.40 Å, and lies 0.4 Å off the site. At a charge of +3, it has 5 O at 1.94 to 2.04 Å, where Pb had 3 O at 2.40 Å, and lies 0.6 Å off the site, and 2 O atoms have moved 0.9 Å towards the defect's site. At a charge of −1, it has 2 O at 2.11 Å, where Pb had 3 O at 2.40 Å (of which 1 O is now 2.91 Å away), and lies 0.3 Å off the site, and one O atom has moved 0.7 Å away from the defect's site.", "The defect's own relaxation in HSE06 gained 0.06 eV at +3, 0.04 eV at +2, 0.02 eV at +1, 0.04 eV at 0 and 0.05 eV at −1.", "At a charge of 0 the defect can capture a hole from the valence-band top, which frees 3.32 eV. The atoms then move, by 4.8 amu^½ Å in mass-weighted distance, and give 1.19 eV to phonons, so the emission peaks at 2.14 eV. Of that relaxation, 0.28 eV is the correction for the cell's size, mostly for the ions' polarisation beyond it. The motion and its forces are only those within the cell. By the forces that set off that motion, the phonons' mean energy is 73 meV. That makes the band 0.69 eV wide at half its height in the cold, and 0.73 eV at 300 K. The two states' parabolas cross 0.96 eV up, which is the classical barrier to capture without light. Any error in HSE06's gap passes into these energies. Stiff modes rule the phonons' mean energy, and far softer ones the atoms' motion, so that Huang–Rhys factor can't be trusted. This hybrid's light, as it's calculated here, wasn't checked against measurement.", "In such a compound of Pb and Ti, HSE06's gap may be too wide as well as too narrow, and the levels' depths err with it."], "on DD-RSH-CAM": ["Our DFT code then relaxed the perfect cell and seven of the defect's structures in DD-RSH-CAM, on the same lattice. The perfect cell's atoms moved by up to 0.06 Å, which gained 0.17 eV, and the defect's structures were given the same moves beforehand. The valence-band top and the gap of 4.42 eV are DD-RSH-CAM's by our DFT code for the crystal's own cell, whose atoms were relaxed likewise, but on a k-mesh and with its symmetry kept. That widened the gap by 0.05 eV. DD-RSH-CAM's share of exact exchange falls from 100% at short range to 16% at long range, which is the inverse of the crystal's electronic permittivity, and is half way between at 0.3 Å. Where a band edge is made of d levels whose shell isn't full, DD-RSH-CAM's gap can be far too wide: by 1 to 3 eV in the monoxides from MnO to NiO (Liu et al., 2020, J. Phys.: Condens. Matter 32, 015502). In our tests it is 0.7 eV too wide in TiO₂, whose shell is empty, and in LiCoO₂, whose cobalt has no moment, it is 6.5 eV where HSE06 gives 4.2.", "The study in r²SCAN has these doubts. At a charge of −1, but for the move of the conduction-band bottom to HSE06's, electrons are bound hardly more deeply than in the perfect crystal, if at all, and may lie on the host. So that charge isn't counted. Whether a charge more negative than +1 is stable isn't known, since that turns on an energy that this method can't give. The hybrid started only from its structures and what those became in the other hybrid, so a level beside a charge of −1 isn't settled here either.", "At each structure's end our DFT code searched for a lower electronic state, with the net spin free. The atoms were held in that search, so it can miss a state that is lower only once they have moved. For the states that count it found none more than 0.03 eV lower.", "At a charge of +3 the defect was also relaxed from the structure and spin that it has in HSE06, which gave no clearly lower state that it holds tightly.", "With r²SCAN, VASP also relaxed the states that are stable or nearly so in a larger supercell, of 130 atoms whose images lie 12.8 Å apart, and corrected them likewise. That changed their energies by −0.27 eV at +3, +0.01 eV at +2, −0.02 eV at +1, −0.02 eV at 0 and +0.05 eV at −1. DD-RSH-CAM wasn't run in that cell, and its energies at those charges are given the same changes. A still larger cell might move a level by up to as much again, either way. Any other charge takes the change of the nearest one that was repeated without a trapped carrier, or of that one's earlier structure where the larger cell chose another. Where its own electron is spread and not trapped, that state takes the change of the one without it.", "As the Fermi level rises through the gap, the defect's charge seems to go from +3 to +1, then 0, then −1. (+3/+1) lies 0.92 eV above the valence-band top and 3.50 eV below the conduction-band bottom. It takes more than one electron at once (negative U), and there the charge +2 lies 0.52 eV higher. (+1/0) lies 3.34 eV above the valence-band top and 1.08 eV below the conduction-band bottom. (0/−1) isn't settled, and came out 4.41 eV above the valence-band top and 0.00 eV below the conduction-band bottom.", "Counting from the valence-band top, the study from r²SCAN's energies, in HSE06's gap of 3.9 eV, has (+3/+1) at 0.65 eV; (+1/−1) at 3.41 eV. That puts (+3/+1) 3.22 eV and (+1/−1) 0.47 eV below HSE06's conduction-band bottom. Not all of that study's levels are settled.", "At a charge of +1, it has 3 O at 1.99 Å, where Pb had 3 O at 2.38 Å, and lies 0.4 Å off the site. At a charge of 0, with one unpaired electron and 86% of the atoms' spin on one Ti, it has 3 O at 2.00 Å, where Pb had 3 O at 2.38 Å, and lies 0.4 Å off the site. At a charge of +3, it has 5 O at 1.93 to 2.03 Å, where Pb had 3 O at 2.38 Å, and lies 0.6 Å off the site, and 2 O atoms have moved 0.9 to 1.0 Å towards the defect's site. At a charge of −1, it has 2 O at 2.09 Å, where Pb had 3 O at 2.38 Å (of which 1 O is now 2.90 Å away), and one O atom has moved 0.7 Å away from the defect's site.", "The defect's own relaxation in DD-RSH-CAM gained 0.52 eV at +3, 0.09 eV at +2, 0.04 eV at +1, 0.08 eV at 0 and 0.12 eV at −1.", "At a charge of 0 the defect can capture a hole from the valence-band top, which frees 3.34 eV. The atoms then move, by 4.9 amu^½ Å in mass-weighted distance, and give 1.23 eV to phonons, so the emission peaks at 2.11 eV. Of that relaxation, 0.28 eV is the correction for the cell's size, mostly for the ions' polarisation beyond it. The motion and its forces are only those within the cell. By the forces that set off that motion, the phonons' mean energy is 72 meV. That makes the band 0.70 eV wide at half its height in the cold, and 0.75 eV at 300 K. The two states' parabolas cross 0.91 eV up, which is the classical barrier to capture without light. Any error in DD-RSH-CAM's gap passes into these energies. Stiff modes rule the phonons' mean energy, and far softer ones the atoms' motion, so that Huang–Rhys factor can't be trusted. This hybrid's light, as it's calculated here, wasn't checked against measurement."]}, "run_times": ["HSE06 single point, with a search for lower states, in our DFT code, 2 runs (60 atoms): 232 to 304 s each on 8 vCPUs (AMD EPYC, Intel Xeon).", "HSE06 relaxation, with a search for lower states, in our DFT code, 8 runs (60 atoms): 218 to 1,316 s each on 8 vCPUs (AMD EPYC, Intel Xeon).", "HSE06 band edges of the host in our DFT code (10 atoms): 26 s on 16 vCPUs (AMD EPYC).", "HSE06 relaxation of the host's own cell in our DFT code (10 atoms): 149 s on 8 vCPUs (Intel Xeon).", "HSE06 band edges of the host in our DFT code (10 atoms): 80 s on 8 vCPUs (Intel Xeon).", "DD-RSH-CAM single point, with a search for lower states, in our DFT code, 2 runs (60 atoms): 222 to 562 s each on 8 vCPUs (AMD EPYC, Intel Xeon).", "DD-RSH-CAM relaxation, with a search for lower states, in our DFT code, 9 runs (60 atoms): 348 to 1,983 s each on 8 vCPUs (AMD EPYC).", "DD-RSH-CAM band edges of the host in our DFT code (10 atoms): 46 s on 16 vCPUs (AMD EPYC).", "DD-RSH-CAM relaxation of the host's own cell in our DFT code (10 atoms): 126 s on 8 vCPUs (AMD EPYC).", "DD-RSH-CAM band edges of the host in our DFT code (10 atoms): 94 s on 8 vCPUs (AMD EPYC).", "HSE06 single point of a reference in our DFT code, 2 runs (1 to 2 atoms): 18 to 36 s each on 8 vCPUs (AMD EPYC).", "r²SCAN single point, with a search for lower states, in our DFT code, 4 runs (60 atoms): 37 to 123 s each on 8 vCPUs (AMD EPYC, Intel Xeon).", "r²SCAN single point of a reference in our DFT code, 2 runs (1 to 2 atoms): 4 to 5 s each on 8 vCPUs (AMD EPYC)."]}